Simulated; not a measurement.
{"material": "A free film of brookite (Pbca) TiO2 with (100) faces, 6 layers of cations thick, at its crystal's own lattice, with 3 × (H2O taken up) on each face of the cell", "series": ["A free film of brookite (Pbca) TiO2 with (100) faces, 6 layers of cations thick, at its crystal's own lattice, with both faces ended alike. What changes is the ending.", "A free film of brookite (Pbca) TiO2 with (100) faces, 6 layers of cations thick, at its crystal's own lattice, with n × (H2O taken up) on each face of the cell. What changes is the number n."], "method": "Plane-wave PAW DFT in VASP 6.6.1, with static nuclei and a 600 eV cutoff, on a neutral periodic film of Ti12O30H12 with 14 Å of vacuum and a dipole correction. It was cut from the crystal's r²SCAN+rVV10 structure (indexed on a cell of 9.167, 5.441 and 5.123 Å at 90.0°, 90.0° and 90.0°), with a face of 5.123 × 5.441 Å at 90.0°. Energies are on a 2×2 k-mesh that is shifted off Γ. Levels are on a 2×2 one with Γ, which can miss a band's edge, and so are HSE06's energies, as differences from r²SCAN+rVV10's. One-shot HSE06 is HSE06's energy and levels on r²SCAN+rVV10's orbitals, without self-consistency. There is no vibrational energy, substrate or electrode. The learned potential PET-MAD, with an electrostatic term of ours, relaxed 1540 arrangements of a face on 3 cuts of the crystal, with the inside held, and then 80 whole films. With its steps, r²SCAN+rVV10 relaxed 7 structures, and this is the lowest that keeps the phase. The others ended +0.03, +0.04, +0.19, +0.31, +0.32 and +0.32 eV from it. No larger cell was searched, and no other phase unless the film fell into it. Every atom was free, with no symmetry. The other functionals' values are single points on that structure and on its crystal's. By our own marks, a film keeps its phase if at most a twentieth of its middle layers' bonds break, as few are new, and as vectors they lie within 0.35 Å of the crystal's on average. A bond that moves by over 1.2 Å counts as broken.", "known_errors": ["r²SCAN+rVV10's adsorption energies of water, with no vibrations, against 10 heats measured on oxides' powders: 39% off on average (our mark is 25%), and 10 are too large in size; the changes between them are 59% off (mark 50%), and 26 of 33 go the right way. This missed our marks.", "r²SCAN+rVV10's adsorption energies of water and ammonia, with no vibrations, against 6 from thermal desorption off single faces of TiO2 and MgO: 24% off on average (our mark is 25%), and 5 are too large in size; the changes between them are 40% off (mark 50%), and 6 of 6 go the right way. This met our marks.", "r²SCAN+rVV10's surface energies with water, against 7 measured on powders: 62% off on average (our mark is 25%), and 0 are too large in size; the changes between them are 92% off (mark 50%), and 13 of 17 go the right way. This missed our marks.", "The crystals' ionisation energies in HSE06, one-shot or self-consistent, against 9 from photoemission on oxides and GaN: 7% off on average (our mark is 10%), and 3 are too large in size; the changes between them are 71% off (mark 50%), and 24 of 27 go the right way. This missed our marks.", "A search with twice the effort, from another seed, found a lower form, by over 0.02 J/m², in 3 of 34 films with an ending or moved ions that keep their phase. The largest gain was 0.09 J/m², or 8% of their mean surface energy.", "The records give the forms so found, but a film with no such start may have missed as much.", "With hydrogen on the faces, the levels depend on which of several nearly tied arrangements is lowest. In 33 of our first 94 watered films with several forms, those within 0.1 eV of each other differed by over 0.5 eV in the vacuum's step, and by up to 1.9 eV, or 30% of an ionisation energy.", "In PBEsol, Quantum ESPRESSO's energies for each area differ from VASP's by 1.1% on average, in 82 of our bare films.", "On average over the 83 of our bare TiO2 films that had both, one-shot HSE06 differs from self-consistent HSE06 by 1.2% in the energy for each area, -0.04 eV (-0.4%) in the ionisation energy and +0.40 eV (+10.1%) in the gap.", "All these functionals put the anatase, brookite and α-PbO₂-type crystals under rutile, but calorimetry has the first two 27 and 7 meV per cation over it (Ranade et al., 2002), so comparisons of TiO2's phases are biased against rutile."], "doubts": ["Some of these results are doubtful; see the notes after them."], "thickness_at_the_crystal's_density_nm": 1.38, "r²SCAN+rVV10_phase": "Of the 36 bonds that its middle has as cut, it has broken 0, and it has made 0 new. As vectors they lie 0.05 Å from the crystal's. The coordination there is 5.8. So it keeps its phase.", "energies": {"about": "The film's energy over that of its crystal and the gases, for the area of its two faces, so it's their mean. The cell takes up 6 H2O, as free molecules at 0 K.", "surface_energy_J_per_m2": {"r²SCAN+rVV10": -0.585, "r²SCAN": -0.555, "PBEsol": -0.676, "LDA": -1.116, "one-shot HSE06": -0.411, "HSE06": -0.415}, "the_compound's_usual_phase": "rutile (P4₂/mnm)", "the_film's_energy_over_that_phase's_crystal_and_the_gases_meV_per_cation": {"r²SCAN+rVV10": -185.3, "r²SCAN": -189.8, "PBEsol": -238.0, "LDA": -355.3, "one-shot HSE06": -161.7, "HSE06": -162.0}, "its_own_crystal's_part_of_that_meV_per_cation": {"r²SCAN+rVV10": -15.8, "r²SCAN": -28.7, "PBEsol": -41.9, "LDA": -31.7, "one-shot HSE06": -42.7, "HSE06": -41.7}, "coverage": "10.76 × (H2O taken up) per nm²", "energy_of_the_change_from_the_bare_film_eV": {"for": "each (H2O taken up)", "r²SCAN+rVV10": -1.135, "r²SCAN": -0.991, "PBEsol": -0.977, "LDA": -1.349, "one-shot HSE06": -0.803, "HSE06": -0.811, "methods_agree_on_the_sign": "yes"}}, "r²SCAN+rVV10_stress": {"about": "The film's stress beyond its crystal's, as the mean of its two faces. It's positive where a face would shrink, and x is along the cell's first axis.", "surface_stress_N_per_m": {"xx": -3.51, "yy": -0.24, "xy": 0.36}}, "levels_eV": {"the_top's_vacuum_over_the_bottom's": {"r²SCAN+rVV10": 0.02, "r²SCAN": 0.02, "PBEsol": 0.02, "LDA": 0.02, "HSE06": 0.03}, "about_the_edges": "Against the vacuum beside each face. The film's own edges are its last filled and first empty levels, wherever in the film they lie. The crystal's edges are those of the bulk, placed by the mean potential at the middle layers' cations, so they leave out surface states and confinement.", "the_film's_own_edges": {"r²SCAN+rVV10": {"top": {"ionisation_energy": 6.93, "electron_affinity": 4.24}, "bottom": {"ionisation_energy": 6.9, "electron_affinity": 4.21}, "gap": 2.69}, "one-shot HSE06": {"top": {"ionisation_energy": 7.63, "electron_affinity": 3.39}, "bottom": {"ionisation_energy": 7.6, "electron_affinity": 3.37}, "gap": 4.23}, "HSE06": {"top": {"ionisation_energy": 7.68, "electron_affinity": 3.84}, "bottom": {"ionisation_energy": 7.66, "electron_affinity": 3.81}, "gap": 3.85}}, "the_crystal's_edges": {"r²SCAN+rVV10": {"top": {"ionisation_energy": 6.86, "electron_affinity": 4.14}, "bottom": {"ionisation_energy": 6.83, "electron_affinity": 4.12}, "gap": 2.72}, "one-shot HSE06": {"top": {"ionisation_energy": 7.56, "electron_affinity": 3.32}, "bottom": {"ionisation_energy": 7.54, "electron_affinity": 3.29}, "gap": 4.25}, "HSE06": {"top": {"ionisation_energy": 7.62, "electron_affinity": 3.75}, "bottom": {"ionisation_energy": 7.59, "electron_affinity": 3.73}, "gap": 3.86}}, "change_in_the_crystal's_ionisation_energy_from_the_bare_film_as_the_faces'_mean": {"r²SCAN+rVV10": -1.16, "one-shot HSE06": -1.17, "HSE06": -1.17, "methods_agree_on_the_sign": "yes"}}, "r²SCAN+rVV10_structure": {"about": "Coordinations are Hoppe's effective ones, with their weighted bond lengths. An anion's charge is Bader's, with its hydrogens'. A face's anions are those down to 1.2 Å under its outer layer of cations.", "space_group_within_0.05_A": "P-1", "its_cut_leaves_two_like_faces": true, "the_crystal": {"coordination": 5.8, "bond_A": 1.943, "bader_charge_e": 2.35, "anions": ["16 O on 3 cations at 1.96 Å, -1.18 e"]}, "layers_of_cations_from_the_top": {"coordination": [5.4, 5.9, 5.8, 5.8, 5.9, 5.4], "bond_A": [1.92, 1.944, 1.944, 1.944, 1.944, 1.92], "bader_charge_e": [2.31, 2.36, 2.35, 2.35, 2.36, 2.31]}, "spacings_between_them_A": [2.326, 2.215, 2.352, 2.215, 2.326], "their_changes_from_the_crystal's_percent": [-1.6, -0.2, -0.5, -0.2, -1.6], "each_face's_anions_and_any_foreign_ones_inside": {"top": ["2 O on 2 cations at 1.89 Å, -1.16 e", "2 O on 3 cations at 1.93 Å, -1.16 e", "1 OH2 on 0 cations, +0.02 e", "2 OH2 on 1 cation at 2.14 Å, +0.02 e"], "bottom": ["2 O on 2 cations at 1.89 Å, -1.16 e", "2 O on 3 cations at 1.93 Å, -1.16 e", "1 OH2 on 0 cations, +0.02 e", "2 OH2 on 1 cation at 2.14 Å, +0.02 e"]}, "cell_A": [[5.123, 0.0, 0.0], [0.0, 5.441, 0.0], [0.0, 0.0, 32.5]], "fractional_positions": {"H": "0.8027 0.7203 0.7848; 0.5901 0.6185 0.7562; 0.8966 0.4320 0.7440; 0.3146 0.0832 0.7274; 0.9591 0.1973 0.7142; 0.4845 0.3062 0.7133; 0.5221 0.6944 0.2873; 0.0479 0.8041 0.2863; 0.6921 0.9170 0.2730; 0.1106 0.5699 0.2564; 0.4175 0.3837 0.2441; 0.2059 0.2831 0.2152", "O": "0.7143 0.5699 0.7778; 0.4903 0.1290 0.7197; 0.9974 0.3714 0.7196; 0.4542 0.6344 0.7065; 0.9571 0.8767 0.7057; 0.8101 0.6461 0.6421; 0.3102 0.8517 0.6420; 0.1832 0.3508 0.6391; 0.6837 0.1494 0.6388; 0.5405 0.3899 0.5759; 0.0405 0.1111 0.5759; 0.0395 0.6099 0.5651; 0.5395 0.8912 0.5651; 0.1882 0.8516 0.5029; 0.6882 0.6492 0.5029; 0.3194 0.3518 0.4976; 0.8193 0.1494 0.4976; 0.4680 0.1099 0.4354; 0.9680 0.3911 0.4354; 0.9669 0.8900 0.4246; 0.4669 0.6112 0.4246; 0.3236 0.8519 0.3617; 0.8241 0.6504 0.3613; 0.6970 0.1495 0.3585; 0.1972 0.3553 0.3583; 0.0501 0.1245 0.2948; 0.5531 0.3666 0.2939; 0.5165 0.8717 0.2809; 0.0099 0.6300 0.2809; 0.2940 0.4332 0.2225", "Ti": "0.1499 0.6260 0.6766; 0.6539 0.8737 0.6757; 0.3695 0.1086 0.6049; 0.8708 0.3907 0.6043; 0.3644 0.6009 0.5365; 0.8633 0.9000 0.5363; 0.1444 0.1010 0.4642; 0.6433 0.4000 0.4639; 0.1366 0.6106 0.3962; 0.6379 0.8925 0.3956; 0.3534 0.1276 0.3248; 0.8574 0.3751 0.3239"}}, "notes_on_the_results": {"doubts": ["Some of its molecules are on no cation, and can turn at little cost, so its levels and the vacuum's step are those of just one of many nearly tied arrangements."]}, "run_times": ["a crystal's r²SCAN+rVV10 relaxation in VASP, with steps from PET-MAD (24 atoms): 976 s on 16 vCPUs (Intel Xeon).", "a search of the faces with the learned potential PET-MAD, 7 runs (36 to 54 atoms): 219 to 563 s each on 16 vCPUs (AMD EPYC, Intel Xeon).", "a film's r²SCAN+rVV10 relaxation in VASP, with steps from PET-MAD, 8 runs (36 to 54 atoms): 775 to 1,788 s each on 16 vCPUs (AMD EPYC, Intel Xeon).", "relaxations with the learned potential PET-MAD, 3 runs (36 to 54 atoms): 28 to 33 s each on 8 vCPUs (AMD EPYC, Intel Xeon).", "a film's single points in VASP, in r²SCAN+rVV10, r²SCAN, PBEsol and the LDA, with Bader's charges by critic2, 2 runs (36 to 54 atoms): 564 to 1,082 s each on 16 vCPUs (AMD EPYC, Intel Xeon).", "a film's one-shot HSE06 single point in VASP, after one in r²SCAN+rVV10, 2 runs (36 to 54 atoms): 364 to 1,166 s each on 16 vCPUs (AMD EPYC, Intel Xeon).", "a film's HSE06 single point in VASP, after one in r²SCAN+rVV10, 2 runs (36 to 54 atoms): 2,184 to 5,111 s each on 32 vCPUs (AMD EPYC).", "a crystal's single points in VASP, in r²SCAN+rVV10, r²SCAN, PBEsol and the LDA, with Bader's charges by critic2, 2 runs (6 to 24 atoms): 170 to 459 s each on 8 vCPUs (AMD EPYC).", "a crystal's one-shot HSE06 single point in VASP, after one in r²SCAN+rVV10, 2 runs (24 atoms): 167 to 318 s each on 16 vCPUs (AMD EPYC).", "a crystal's HSE06 single point in VASP, after one in r²SCAN+rVV10, 3 runs (6 to 24 atoms): 2,179 to 6,388 s each on 32 vCPUs (AMD EPYC).", "a crystal's single points in VASP, in r²SCAN+rVV10, r²SCAN, PBEsol and the LDA, with Bader's charges by critic2 (24 atoms): 640 s on 16 vCPUs (AMD EPYC).", "a crystal's r²SCAN+rVV10 relaxation in VASP, with steps from PET-MAD (6 atoms): 218 s on 8 vCPUs (AMD EPYC).", "a crystal's one-shot HSE06 single point in VASP, after one in r²SCAN+rVV10 (6 atoms): 351 s on 8 vCPUs (AMD EPYC).", "a molecule's r²SCAN+rVV10 relaxation in VASP, and its single points in the other functionals (3 atoms): 457 s on 16 vCPUs (AMD EPYC)."]}